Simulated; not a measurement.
{"formula": "Li2EuGeS4", "space_group": "I-42m", "property": "shifts of the vibrations at Γ with pressure", "method": {"name": "harmonic modes at Γ, from force constants by displacements in r²SCAN, in cells with 1% less and more volume, with the shape and atoms relaxed, in the same magnetic order", "program": "The DFT code, with our own scripts for the modes and their slopes", "known_error": "We haven't tested a magnet's slopes against measurement, but in 14 insulators without moments, half of 62 measured slopes, all under 10 cm⁻¹ per GPa, were met within 0.4."}, "notes": ["A Grüneisen parameter is −d ln ν/d ln V, and a slope is that times the frequency over the bulk modulus, both at zero pressure and 0 K.", "In our tests, two codes' Grüneisen parameters differed by up to 0.15 for lines above 170 cm⁻¹, and mostly by up to 0.4 for those from 90 to 150, and none under 90 was compared. For a line near 90 cm⁻¹ that pressure softens fast, they were −5.9 and −4.4.", "Polar modes are taken at their transverse frequencies.", "The remaining notes are on the crystal's structure and ground state.", "r²SCAN can make the volume of a compound of divalent Eu 5% too small.", "r²SCAN puts europium's filled 4f states too high, so the real gap may be much wider than r²SCAN's.", "r²SCAN can choose the wrong magnetic order, or give one to a crystal that really has none."], "caution": "The crystal's structure or ground state is in some doubt; see the notes after the results.", "values": {"highest_mode_slope_cm-1_per_GPa": 6.8, "highest_mode_gruneisen_parameter": 0.76, "least_gruneisen_parameter_of_modes_from_50_cm-1": 0.03, "modes": [{"frequency_cm-1": 93, "symmetry": "E", "allowed_in": "Raman and infrared", "gruneisen_parameter": 1.3, "slope_cm-1_per_GPa": 2.7, "kinetic_energy_and_motion": "Eu 55%, S 25%, Ge 17%"}, {"frequency_cm-1": 100, "symmetry": "B2", "allowed_in": "Raman and infrared", "gruneisen_parameter": 2.5, "slope_cm-1_per_GPa": 5.6, "kinetic_energy_and_motion": "Eu 57%, Ge 21%, S 20%; stretches Eu–S"}, {"frequency_cm-1": 155, "symmetry": "E", "allowed_in": "Raman and infrared", "gruneisen_parameter": 2.0, "slope_cm-1_per_GPa": 7.0, "kinetic_energy_and_motion": "S 91%; turns GeS₄ groups"}, {"frequency_cm-1": 189, "symmetry": "A1", "allowed_in": "Raman", "gruneisen_parameter": 1.04, "slope_cm-1_per_GPa": 4.5, "kinetic_energy_and_motion": "S 100%; bends GeS₄ groups"}, {"frequency_cm-1": 191, "symmetry": "E", "allowed_in": "Raman and infrared", "gruneisen_parameter": 0.15, "slope_cm-1_per_GPa": 0.6, "kinetic_energy_and_motion": "S 58%, Ge 31%; bends GeS₄ groups"}, {"frequency_cm-1": 199, "symmetry": "A2", "allowed_in": "neither Raman nor infrared", "gruneisen_parameter": 1.3, "slope_cm-1_per_GPa": 5.9, "kinetic_energy_and_motion": "S 100%; turns GeS₄ groups"}, {"frequency_cm-1": 202, "symmetry": "B2", "allowed_in": "Raman and infrared", "gruneisen_parameter": 0.03, "slope_cm-1_per_GPa": 0.1, "kinetic_energy_and_motion": "Li 69%, S 29%"}, {"frequency_cm-1": 219, "symmetry": "B1", "allowed_in": "Raman", "gruneisen_parameter": 0.09, "slope_cm-1_per_GPa": 0.4, "kinetic_energy_and_motion": "S 73%, Li 27%; bends GeS₄ groups"}, {"frequency_cm-1": 223, "symmetry": "B2", "allowed_in": "Raman and infrared", "gruneisen_parameter": 0.39, "slope_cm-1_per_GPa": 2.0, "kinetic_energy_and_motion": "S 43%, Ge 31%, Li 25%; bends GeS₄ groups"}, {"frequency_cm-1": 260, "symmetry": "B1", "allowed_in": "Raman", "gruneisen_parameter": 1.02, "slope_cm-1_per_GPa": 6.0, "kinetic_energy_and_motion": "Li 73%, S 27%"}, {"frequency_cm-1": 356, "symmetry": "A1", "allowed_in": "Raman", "gruneisen_parameter": 0.43, "slope_cm-1_per_GPa": 3.5, "kinetic_energy_and_motion": "S 100%; stretches Ge–S symmetrically"}, {"frequency_cm-1": 366, "symmetry": "E", "allowed_in": "Raman and infrared", "gruneisen_parameter": 1.66, "slope_cm-1_per_GPa": 13.8, "kinetic_energy_and_motion": "Li 97%"}, {"frequency_cm-1": 381, "symmetry": "E", "allowed_in": "Raman and infrared", "gruneisen_parameter": 1.63, "slope_cm-1_per_GPa": 14.1, "kinetic_energy_and_motion": "Li 74%, S 21%"}, {"frequency_cm-1": 391, "symmetry": "B2", "allowed_in": "Raman and infrared", "gruneisen_parameter": 0.61, "slope_cm-1_per_GPa": 5.4, "kinetic_energy_and_motion": "S 72%, Ge 27%; stretches Ge–S antisymmetrically"}, {"frequency_cm-1": 396, "symmetry": "E", "allowed_in": "Raman and infrared", "gruneisen_parameter": 0.76, "slope_cm-1_per_GPa": 6.8, "kinetic_energy_and_motion": "S 67%, Ge 24%; stretches Ge–S antisymmetrically"}], "bulk_modulus_GPa": 44, "percent_change_of_axes_for_1_percent_of_volume": {"a": 0.24, "c": 0.52}}, "structure": {"cell": {"a": 6.539, "c": 7.691}, "sites": [["Li", "4d", 0, 0.5, 0.25], ["Eu", "2a", 0, 0, 0], ["Ge", "2b", 0, 0, 0.5], ["S", "8i", 0.1973, 0.1973, 0.336]], "relaxed_in": "r²SCAN", "starting_structure": "a measured one from the Crystallography Open Database"}, "ground_state": {"method": "r²SCAN", "program": "dft", "energy_above_hull_meV_per_atom": 0, "magnetic_order": "antiferromagnetic", "kind_of_order_is_decided_in_this_method": false}, "notes_on_the_results": {"notes": ["A separate calculation of its harmonic spectrum, by frozen waves, found no imaginary mode at its own wavevectors.", "The remaining notes are on the crystal's structure and ground state.", "The magnetic order is undecided, since the lowest states are too close to rank with confidence."]}, "run_times": {"this_property": ["r²SCAN relaxation in a fixed cell, 5 runs (16 atoms, 108 k-points, spin-polarised): from 18 s (2 steps) to 28 s (4 steps) on 16 vCPUs, summing to 1.8 min.", "r²SCAN finite-difference Γ-point phonons with their ground state, 3 runs (16 atoms, 108 k-points, spin-polarised): 4.1 to 8.5 min each on 16 vCPUs (Intel Xeon), summing to 19 min.", "Together these used 5.6 vCPU-hours."]}}